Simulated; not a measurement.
{"material": "amorphous Ta₀.₈Sc₀.₂O₂.₃ on 4H-SiC", "family": "amorphous insulators on GaN and silicon carbide", "design": {"channel": "4H-SiC", "host": "Ta", "guest": "Sc", "share": 0.2, "nitrogen": 0}, "what": "one periodic stack of amorphous Ta₀.₈Sc₀.₂O₂.₃ and 4H-SiC(0001), with two interfaces", "formula": "Sc6Ta24C120H24O81Si120", "method": "Quenched from the melt with the learned potential PET-MAD, and partly relaxed in r²SCAN with the channel's inner planes held. The barriers use this stack's line-up, HSE06 edges for the channel, and dielectric-dependent PBE0 edges for the vibrating glass. The channel is two mirrored halves, whose backs are capped with hydrogen and face each other across a gap.", "check_against_measurements": {"summary": "Barriers for holes were compared with 18 photoemission values from three groups, mostly of simple oxides on GaN. A change of insulator within one group's values was 0.63 eV off, against 1.03 eV for predicting no change, but among the metal oxides alone it was hardly better than predicting no change. Barriers for electrons failed the same check (1.6 eV off, no better than no change), and oxynitrides, the interface's own dipole and the other properties are unchecked.", "properties": {"barrier for holes": {"bar": "missed, with an error in a change of 0.63 eV, where 0.5 was allowed and predicting no change gives 1.03", "least_change_taken_as_resolved": "0.65 eV"}}, "failed": {"barrier for electrons": "an error in a change of 1.63 eV, against a bar of 0.50 and 1.60 for predicting no change"}}, "known_limit": "Against 12 measured cases on GaN and SiC, ten of this method's conduction edges were within about 0.8 eV, as often high as low. MgO's was about 3 eV too low, and that of an oxide of Al and Ti 1.5 eV too high. So a change in the barrier for electrons between insulators was no better than predicting none.", "caveats": ["By our own rule, a cell is partly crystallised if its cations' strongest Bragg peak is over half a perfect crystal's. Glassy ones have 0.15 to 0.4 of it, and some lie between.", "The hybrid's gaps of these glasses can miss those of real films by about 2 eV either way. Silica's is 9.9 eV against a measured 8.9 (Afanas'ev and Stesmans, 2000), and MgO's barriers on GaN are 2.3 eV for holes and 0.1 for electrons, against a measured 1.2 and 2.8 (Supardan and colleagues, 2019)."], "quench_ps": 13.8, "partly_crystallised": false, "strongest_bragg_peak_of_the_cations": 0.322, "barriers_ev": {"electrons": -0.555, "holes": 3.137}, "r2scan_gap_at_one_k_point_ev": 1.216, "largest_force_left_ev_angstrom": 0.116, "structure_from_learned_potential": {"lattice_angstrom": [[9.228, 5.328, 0.0], [-9.228, 5.328, 0.0], [0.0, 0.0, 46.025]], "sites_fractional": [["Si", 0.0006, 0.5021, 0.5947], ["Si", 0.1664, 0.8369, 0.5963], ["Si", 0.0006, 0.0031, 0.5963], ["Si", 0.1663, 0.3352, 0.5945], ["Si", 0.3315, 0.6666, 0.5962], ["Si", 0.332, 0.1686, 0.5961], ["Si", 0.5016, 0.5021, 0.5968], ["Si", 0.6639, 0.8315, 0.5966], ["Si", 0.4973, 0.9985, 0.5966], ["Si", 0.6647, 0.3344, 0.5947], ["Si", 0.8318, 0.671, 0.5966], ["Si", 0.8335, 0.1684, 0.5949], ["C", 0.1659, 0.6696, 0.582], ["C", 0.3334, 0.0024, 0.5822], ["C", 0.1666, 0.1687, 0.5817], ["C", 0.3335, 0.5005, 0.5821], ["C", 0.4991, 0.8343, 0.582], ["C", 0.4984, 0.3337, 0.5819], ["C", 0.6664, 0.6678, 0.5816], ["C", 0.8322, 0.0003, 0.5826], ["C", 0.665, 0.1664, 0.5823], ["C", 0.8327, 0.5026, 0.5825], ["C", 0.9996, 0.8354, 0.5821], ["C", 0.9999, 0.3349, 0.5808], ["Si", 0.1667, 0.6675, 0.5411], ["Si", 0.3333, 0.0003, 0.5412], ["Si", 0.1667, 0.1668, 0.5409], ["Si", 0.3337, 0.5003, 0.5411], ["Si", 0.4998, 0.8335, 0.5413], ["Si", 0.4994, 0.3334, 0.541], ["Si", 0.6666, 0.667, 0.5411], ["Si", 0.8329, 0.9995, 0.5413], ["Si", 0.666, 0.1661, 0.541], ["Si", 0.8332, 0.5009, 0.5411], ["Si", 0.9997, 0.8336, 0.5412], ["Si", 0.0002, 0.3336, 0.5404], ["C", 0.1667, 0.5, 0.5272], ["C", 0.3333, 0.8333, 0.5272], ["C", 0.1667, 1.0, 0.5272], ["C", 0.3333, 0.3333, 0.5272], ["C", 0.5, 0.6667, 0.5272], ["C", 0.5, 0.1667, 0.5272], ["C", 0.6667, 0.5, 0.5272], ["C", 0.8333, 0.8333, 0.5272], ["C", 0.6667, 1.0, 0.5272], ["C", 0.8333, 0.3333, 0.5272], ["C", 0.0, 0.6667, 0.5272], ["C", 0.0, 0.1667, 0.5272], ["Si", 0.1667, 0.5, 0.486], ["Si", 0.3333, 0.8333, 0.486], ["Si", 0.1667, 1.0, 0.486], ["Si", 0.3333, 0.3333, 0.486], ["Si", 0.5, 0.6667, 0.486], ["Si", 0.5, 0.1667, 0.486], ["Si", 0.6667, 0.5, 0.486], ["Si", 0.8333, 0.8333, 0.486], ["Si", 0.6667, 1.0, 0.486], ["Si", 0.8333, 0.3333, 0.486], ["Si", 0.0, 0.6667, 0.486], ["Si", 0.0, 0.1667, 0.486], ["C", 0.1667, 0.6667, 0.4723], ["C", 0.3333, 0.0, 0.4723], ["C", 0.1667, 0.1667, 0.4723], ["C", 0.3333, 0.5, 0.4723], ["C", 0.5, 0.8333, 0.4723], ["C", 0.5, 0.3333, 0.4723], ["C", 0.6667, 0.6667, 0.4723], ["C", 0.8333, 0.0, 0.4723], ["C", 0.6667, 0.1667, 0.4723], ["C", 0.8333, 0.5, 0.4723], ["C", 0.0, 0.8333, 0.4723], ["C", 0.0, 0.3333, 0.4723], ["Si", 0.1667, 0.6667, 0.4313], ["Si", 0.3333, 0.0, 0.4313], ["Si", 0.1667, 0.1667, 0.4313], ["Si", 0.3333, 0.5, 0.4313], ["Si", 0.5, 0.8333, 0.4313], ["Si", 0.5, 0.3333, 0.4313], ["Si", 0.6667, 0.6667, 0.4313], ["Si", 0.8333, 0.0, 0.4313], ["Si", 0.6667, 0.1667, 0.4313], ["Si", 0.8333, 0.5, 0.4313], ["Si", 0.0, 0.8333, 0.4313], ["Si", 0.0, 0.3333, 0.4313], ["C", 1.0, 0.5, 0.4177], ["C", 0.1667, 0.8333, 0.4177], ["C", 0.0, 0.0, 0.4177], ["C", 0.1667, 0.3333, 0.4177], ["C", 0.3333, 0.6667, 0.4177], ["C", 0.3333, 0.1667, 0.4177], ["C", 0.5, 0.5, 0.4177], ["C", 0.6667, 0.8333, 0.4177], ["C", 0.5, 1.0, 0.4177], ["C", 0.6667, 0.3333, 0.4177], ["C", 0.8333, 0.6667, 0.4177], ["C", 0.8333, 0.1667, 0.4177], ["Si", 1.0, 0.5, 0.3766], ["Si", 0.1667, 0.8333, 0.3766], ["Si", 0.0, 0.0, 0.3766], ["Si", 0.1667, 0.3333, 0.3766], ["Si", 0.3333, 0.6667, 0.3766], ["Si", 0.3333, 0.1667, 0.3766], ["Si", 0.5, 0.5, 0.3766], ["Si", 0.6667, 0.8333, 0.3766], ["Si", 0.5, 1.0, 0.3766], ["Si", 0.6667, 0.3333, 0.3766], ["Si", 0.8333, 0.6667, 0.3766], ["Si", 0.8333, 0.1667, 0.3766], ["C", 0.1667, 0.6667, 0.3629], ["C", 0.3333, 0.0, 0.3629], ["C", 0.1667, 0.1667, 0.3629], ["C", 0.3333, 0.5, 0.3629], ["C", 0.5, 0.8333, 0.3629], ["C", 0.5, 0.3333, 0.3629], ["C", 0.6667, 0.6667, 0.3629], ["C", 0.8333, 0.0, 0.3629], ["C", 0.6667, 0.1667, 0.3629], ["C", 0.8333, 0.5, 0.3629], ["C", 0.0, 0.8333, 0.3629], ["C", 0.0, 0.3333, 0.3629], ["H", 0.1667, 0.6667, 0.3396], ["H", 0.3333, 0.0, 0.3396], ["H", 0.1667, 0.1667, 0.3396], ["H", 0.3333, 0.5, 0.3396], ["H", 0.5, 0.8333, 0.3396], ["H", 0.5, 0.3333, 0.3396], ["H", 0.6667, 0.6667, 0.3396], ["H", 0.8333, 0.0, 0.3396], ["H", 0.6667, 0.1667, 0.3396], ["H", 0.8333, 0.5, 0.3396], ["H", 0.0, 0.8333, 0.3396], ["H", 0.0, 0.3333, 0.3396], ["Si", 0.001, 0.5043, 0.9998], ["Si", 0.1663, 0.8339, 0.9998], ["Si", 0.0026, 0.0043, 0.9998], ["Si", 0.1682, 0.3343, 0.0002], ["Si", 0.3301, 0.6689, 0.9993], ["Si", 0.3315, 0.1672, 0.0006], ["Si", 0.5022, 0.5036, 0.0007], ["Si", 0.6652, 0.8328, 0.0002], ["Si", 0.5033, 0.0039, 0.9994], ["Si", 0.6668, 0.3339, 0.9999], ["Si", 0.8316, 0.6696, 0.9999], ["Si", 0.8328, 0.1668, 0.0004], ["C", 0.1658, 0.6682, 0.0145], ["C", 0.3347, 0.0011, 0.0129], ["C", 0.167, 0.1686, 0.0148], ["C", 0.3334, 0.5029, 0.013], ["C", 0.4988, 0.8349, 0.0128], ["C", 0.5005, 0.3342, 0.0131], ["C", 0.6669, 0.6689, 0.015], ["C", 0.8335, 0.0008, 0.0131], ["C", 0.6679, 0.1689, 0.0142], ["C", 0.8325, 0.5014, 0.0129], ["C", 0.0004, 0.8358, 0.0131], ["C", 0.0002, 0.3351, 0.0127], ["Si", 0.1666, 0.6669, 0.0548], ["Si", 0.3336, 0.9999, 0.0543], ["Si", 0.1666, 0.1669, 0.055], ["Si", 0.3333, 0.5007, 0.0544], ["Si", 0.4995, 0.8335, 0.0542], ["Si", 0.5002, 0.3334, 0.0545], ["Si", 0.6668, 0.6672, 0.055], ["Si", 0.8334, 1.0, 0.0544], ["Si", 0.6668, 0.167, 0.0548], ["Si", 0.8331, 0.5002, 0.0543], ["Si", 0.0001, 0.8338, 0.0543], ["Si", 0.0001, 0.3337, 0.0543], ["C", 0.1667, 0.5, 0.0683], ["C", 0.3333, 0.8333, 0.0683], ["C", 0.1667, 1.0, 0.0683], ["C", 0.3333, 0.3333, 0.0683], ["C", 0.5, 0.6667, 0.0683], ["C", 0.5, 0.1667, 0.0683], ["C", 0.6667, 0.5, 0.0683], ["C", 0.8333, 0.8333, 0.0683], ["C", 0.6667, 1.0, 0.0683], ["C", 0.8333, 0.3333, 0.0683], ["C", 0.0, 0.6667, 0.0683], ["C", 0.0, 0.1667, 0.0683], ["Si", 0.1667, 0.5, 0.1094], ["Si", 0.3333, 0.8333, 0.1094], ["Si", 0.1667, 1.0, 0.1094], ["Si", 0.3333, 0.3333, 0.1094], ["Si", 0.5, 0.6667, 0.1094], ["Si", 0.5, 0.1667, 0.1094], ["Si", 0.6667, 0.5, 0.1094], ["Si", 0.8333, 0.8333, 0.1094], ["Si", 0.6667, 1.0, 0.1094], ["Si", 0.8333, 0.3333, 0.1094], ["Si", 0.0, 0.6667, 0.1094], ["Si", 0.0, 0.1667, 0.1094], ["C", 0.1667, 0.6667, 0.1231], ["C", 0.3333, 0.0, 0.1231], ["C", 0.1667, 0.1667, 0.1231], ["C", 0.3333, 0.5, 0.1231], ["C", 0.5, 0.8333, 0.1231], ["C", 0.5, 0.3333, 0.1231], ["C", 0.6667, 0.6667, 0.1231], ["C", 0.8333, 0.0, 0.1231], ["C", 0.6667, 0.1667, 0.1231], ["C", 0.8333, 0.5, 0.1231], ["C", 0.0, 0.8333, 0.1231], ["C", 0.0, 0.3333, 0.1231], ["Si", 0.1667, 0.6667, 0.1641], ["Si", 0.3333, 0.0, 0.1641], ["Si", 0.1667, 0.1667, 0.1641], ["Si", 0.3333, 0.5, 0.1641], ["Si", 0.5, 0.8333, 0.1641], ["Si", 0.5, 0.3333, 0.1641], ["Si", 0.6667, 0.6667, 0.1641], ["Si", 0.8333, 0.0, 0.1641], ["Si", 0.6667, 0.1667, 0.1641], ["Si", 0.8333, 0.5, 0.1641], ["Si", 0.0, 0.8333, 0.1641], ["Si", 0.0, 0.3333, 0.1641], ["C", 1.0, 0.5, 0.1777], ["C", 0.1667, 0.8333, 0.1777], ["C", 0.0, 0.0, 0.1777], ["C", 0.1667, 0.3333, 0.1777], ["C", 0.3333, 0.6667, 0.1777], ["C", 0.3333, 0.1667, 0.1777], ["C", 0.5, 0.5, 0.1777], ["C", 0.6667, 0.8333, 0.1777], ["C", 0.5, 1.0, 0.1777], ["C", 0.6667, 0.3333, 0.1777], ["C", 0.8333, 0.6667, 0.1777], ["C", 0.8333, 0.1667, 0.1777], ["Si", 1.0, 0.5, 0.2188], ["Si", 0.1667, 0.8333, 0.2188], ["Si", 0.0, 0.0, 0.2188], ["Si", 0.1667, 0.3333, 0.2188], ["Si", 0.3333, 0.6667, 0.2188], ["Si", 0.3333, 0.1667, 0.2188], ["Si", 0.5, 0.5, 0.2188], ["Si", 0.6667, 0.8333, 0.2188], ["Si", 0.5, 1.0, 0.2188], ["Si", 0.6667, 0.3333, 0.2188], ["Si", 0.8333, 0.6667, 0.2188], ["Si", 0.8333, 0.1667, 0.2188], ["C", 0.1667, 0.6667, 0.2325], ["C", 0.3333, 0.0, 0.2325], ["C", 0.1667, 0.1667, 0.2325], ["C", 0.3333, 0.5, 0.2325], ["C", 0.5, 0.8333, 0.2325], ["C", 0.5, 0.3333, 0.2325], ["C", 0.6667, 0.6667, 0.2325], ["C", 0.8333, 0.0, 0.2325], ["C", 0.6667, 0.1667, 0.2325], ["C", 0.8333, 0.5, 0.2325], ["C", 0.0, 0.8333, 0.2325], ["C", 0.0, 0.3333, 0.2325], ["H", 0.1667, 0.6667, 0.2558], ["H", 0.3333, 0.0, 0.2558], ["H", 0.1667, 0.1667, 0.2558], ["H", 0.3333, 0.5, 0.2558], ["H", 0.5, 0.8333, 0.2558], ["H", 0.5, 0.3333, 0.2558], ["H", 0.6667, 0.6667, 0.2558], ["H", 0.8333, 0.0, 0.2558], ["H", 0.6667, 0.1667, 0.2558], ["H", 0.8333, 0.5, 0.2558], ["H", 0.0, 0.8333, 0.2558], ["H", 0.0, 0.3333, 0.2558], ["O", 0.0371, 0.7252, 0.6867], ["Ta", 0.1588, 0.6691, 0.9398], ["O", 0.5537, 0.3462, 0.8689], ["O", 0.9805, 0.0446, 0.7452], ["O", 0.5696, 0.0708, 0.9064], ["Ta", 0.853, 0.8664, 0.7271], ["O", 0.0288, 0.2127, 0.6798], ["O", 0.1641, 0.8213, 0.9645], ["Ta", 0.3347, 0.5894, 0.8414], ["O", 0.3792, 0.4748, 0.865], ["O", 0.504, 0.6244, 0.9133], ["O", 0.7453, 0.7336, 0.8049], ["Ta", 0.1955, 0.1999, 0.6627], ["O", 0.3281, 0.6637, 0.6309], ["Sc", 0.9107, 0.3222, 0.7199], ["O", 0.9088, 0.2216, 0.8594], ["O", 0.2384, 0.6243, 0.8056], ["Sc", 0.0201, 0.5002, 0.8193], ["Ta", 0.0139, 0.3467, 0.8933], ["O", 0.0611, 0.3327, 0.7472], ["O", 0.232, 0.6942, 0.742], ["O", 0.419, 0.4998, 0.7576], ["O", 0.4252, 0.7761, 0.8589], ["Ta", 0.9931, 0.335, 0.6544], ["O", 0.9599, 0.8608, 0.8595], ["O", 0.6783, 0.4965, 0.6861], ["Ta", 0.795, 0.1457, 0.8268], ["O", 0.5898, 0.0938, 0.8476], ["O", 0.1678, 0.8511, 0.6318], ["O", 0.732, 0.3414, 0.7397], ["O", 0.7979, 0.3643, 0.8334], ["Ta", 0.6573, 0.3304, 0.6706], ["O", 0.4568, 0.5677, 0.8133], ["Ta", 0.6837, 0.1796, 0.9411], ["O", 0.316, 0.1651, 0.9653], ["O", 0.2967, 0.9759, 0.8616], ["Ta", 0.1551, 0.8852, 0.8314], ["O", 0.4433, 0.961, 0.7526], ["O", 0.1083, 0.4893, 0.6847], ["O", 0.1365, 0.523, 0.9117], ["Ta", 0.6623, 0.6695, 0.941], ["O", 0.1711, 0.0233, 0.6784], ["Sc", 0.4788, 0.8022, 0.6566], ["O", 0.1348, 0.0157, 0.9126], ["Ta", 0.8602, 0.8944, 0.8259], ["O", 0.8157, 0.8271, 0.9158], ["O", 0.4622, 0.2154, 0.7503], ["O", 0.3349, 0.3268, 0.6841], ["Ta", 0.838, 0.542, 0.7533], ["O", 0.82, 0.1626, 0.9641], ["O", 0.8405, 0.2984, 0.9126], ["O", 0.7414, 0.9528, 0.8446], ["O", 0.9343, 0.5552, 0.786], ["O", 0.9724, 0.535, 0.7271], ["O", 0.0125, 0.5218, 0.9643], ["Sc", 0.642, 0.6446, 0.6614], ["O", 0.6703, 0.523, 0.9145], ["O", 0.4873, 0.9914, 0.6323], ["Ta", 0.428, 0.9301, 0.882], ["O", 0.8341, 0.6847, 0.6321], ["O", 0.3084, 0.6708, 0.9639], ["O", 0.5183, 0.5178, 0.9657], ["O", 0.0031, 0.4873, 0.63], ["O", 0.3247, 0.1692, 0.632], ["Ta", 0.5996, 0.2712, 0.8382], ["Ta", 0.1758, 0.176, 0.9409], ["O", 0.1522, 0.3267, 0.631], ["O", 0.0126, 0.0118, 0.6315], ["O", 0.8445, 0.8401, 0.6877], ["O", 0.653, 0.8203, 0.6318], ["O", 0.0206, 0.0264, 0.9645], ["O", 0.8651, 0.0411, 0.7987], ["O", 0.6753, 0.7804, 0.745], ["Ta", 0.0371, 0.1985, 0.7735], ["O", 0.6614, 0.3335, 0.6304], ["Sc", 0.9968, 0.8436, 0.6568], ["O", 0.171, 0.3221, 0.9647], ["Sc", 0.3379, 0.0016, 0.6602], ["O", 0.5305, 0.7032, 0.6835], ["O", 0.2262, 0.2439, 0.7822], ["Ta", 0.5687, 0.6559, 0.7781], ["O", 0.5027, 0.1642, 0.684], ["O", 0.1348, 0.4779, 0.8545], ["O", 0.666, 0.1578, 0.7939], ["O", 0.3266, 0.8264, 0.6839], ["Ta", 0.4879, 0.4532, 0.8968], ["Ta", 0.4323, 0.3347, 0.7731], ["O", 0.6683, 0.3192, 0.9632], ["O", 0.5045, 0.7933, 0.7837], ["Ta", 0.3303, 0.7877, 0.7749], ["O", 0.9707, 0.2942, 0.8033], ["O", 0.0574, 0.9687, 0.8111], ["O", 0.0567, 0.6945, 0.8377], ["O", 0.0204, 0.703, 0.9134], ["O", 0.0695, 0.2292, 0.9101], ["O", 0.5284, 0.0262, 0.9639], ["O", 0.6443, 0.5048, 0.7708], ["O", 0.9076, 0.7409, 0.7427], ["O", 0.7523, 0.1172, 0.7362], ["O", 0.2699, 0.8951, 0.8], ["Ta", 0.1578, 0.6694, 0.7009], ["Ta", 0.6133, 0.1422, 0.7549], ["O", 0.817, 0.6718, 0.9649], ["O", 0.3109, 0.8196, 0.9104], ["O", 0.5125, 0.5038, 0.6314], ["O", 0.6606, 0.8196, 0.9649], ["O", 0.3501, 0.3005, 0.917], ["Ta", 0.9817, 0.8436, 0.9014], ["O", 0.8479, 0.1868, 0.6303], ["O", 0.8241, 0.3121, 0.6795], ["O", 0.4786, 0.2802, 0.8095]]}, "structure_after_r2scan": {"lattice_angstrom": [[9.228, 5.328, 0.0], [-9.228, 5.328, 0.0], [0.0, 0.0, 46.025]], "sites_fractional": [["Si", 0.9999, 0.5009, 0.5941], ["Si", 0.1662, 0.8351, 0.5959], ["Si", 1.0, 0.0015, 0.5962], ["Si", 0.1662, 0.3334, 0.5938], ["Si", 0.3314, 0.6653, 0.5959], ["Si", 0.3314, 0.1674, 0.5958], ["Si", 0.5006, 0.5002, 0.5964], ["Si", 0.6638, 0.83, 0.5962], ["Si", 0.4972, 0.9973, 0.5961], ["Si", 0.6641, 0.3329, 0.5942], ["Si", 0.831, 0.6686, 0.5961], ["Si", 0.8323, 0.1667, 0.5942], ["C", 0.1659, 0.6682, 0.582], ["C", 0.333, 0.0013, 0.5823], ["C", 0.1659, 0.167, 0.5817], ["C", 0.333, 0.4993, 0.5821], ["C", 0.4989, 0.8329, 0.582], ["C", 0.4979, 0.3323, 0.5819], ["C", 0.6658, 0.6662, 0.5816], ["C", 0.8319, 0.999, 0.5826], ["C", 0.6645, 0.1654, 0.5822], ["C", 0.8321, 0.501, 0.5823], ["C", 0.9991, 0.8341, 0.5822], ["C", 0.9996, 0.3335, 0.5808], ["Si", 0.1667, 0.6673, 0.5409], ["Si", 0.3333, 0.0002, 0.5411], ["Si", 0.1666, 0.1665, 0.5407], ["Si", 0.3336, 0.5, 0.541], ["Si", 0.4998, 0.8332, 0.5411], ["Si", 0.4992, 0.333, 0.5409], ["Si", 0.6665, 0.6666, 0.541], ["Si", 0.8329, 0.9993, 0.5412], ["Si", 0.6658, 0.1658, 0.5408], ["Si", 0.8331, 0.5006, 0.5409], ["Si", 0.9996, 0.8334, 0.5411], ["Si", 0.0002, 0.3333, 0.5402], ["C", 0.1667, 0.5, 0.5272], ["C", 0.3333, 0.8333, 0.5272], ["C", 0.1667, 1.0, 0.5272], ["C", 0.3333, 0.3333, 0.5272], ["C", 0.5, 0.6667, 0.5272], ["C", 0.5, 0.1667, 0.5272], ["C", 0.6667, 0.5, 0.5272], ["C", 0.8333, 0.8333, 0.5272], ["C", 0.6667, 1.0, 0.5272], ["C", 0.8333, 0.3333, 0.5272], ["C", 0.0, 0.6667, 0.5272], ["C", 0.0, 0.1667, 0.5272], ["Si", 0.1667, 0.5, 0.486], ["Si", 0.3333, 0.8333, 0.486], ["Si", 0.1667, 1.0, 0.486], ["Si", 0.3333, 0.3333, 0.486], ["Si", 0.5, 0.6667, 0.486], ["Si", 0.5, 0.1667, 0.486], ["Si", 0.6667, 0.5, 0.486], ["Si", 0.8333, 0.8333, 0.486], ["Si", 0.6667, 1.0, 0.486], ["Si", 0.8333, 0.3333, 0.486], ["Si", 0.0, 0.6667, 0.486], ["Si", 0.0, 0.1667, 0.486], ["C", 0.1667, 0.6667, 0.4723], ["C", 0.3333, 0.0, 0.4723], ["C", 0.1667, 0.1667, 0.4723], ["C", 0.3333, 0.5, 0.4723], ["C", 0.5, 0.8333, 0.4723], ["C", 0.5, 0.3333, 0.4723], ["C", 0.6667, 0.6667, 0.4723], ["C", 0.8333, 0.0, 0.4723], ["C", 0.6667, 0.1667, 0.4723], ["C", 0.8333, 0.5, 0.4723], ["C", 0.0, 0.8333, 0.4723], ["C", 0.0, 0.3333, 0.4723], ["Si", 0.1667, 0.6667, 0.4313], ["Si", 0.3333, 0.0, 0.4313], ["Si", 0.1667, 0.1667, 0.4313], ["Si", 0.3333, 0.5, 0.4313], ["Si", 0.5, 0.8333, 0.4313], ["Si", 0.5, 0.3333, 0.4313], ["Si", 0.6667, 0.6667, 0.4313], ["Si", 0.8333, 0.0, 0.4313], ["Si", 0.6667, 0.1667, 0.4313], ["Si", 0.8333, 0.5, 0.4313], ["Si", 0.0, 0.8333, 0.4313], ["Si", 0.0, 0.3333, 0.4313], ["C", 1.0, 0.5, 0.4177], ["C", 0.1667, 0.8333, 0.4177], ["C", 0.0, 0.0, 0.4177], ["C", 0.1667, 0.3333, 0.4177], ["C", 0.3333, 0.6667, 0.4177], ["C", 0.3333, 0.1667, 0.4177], ["C", 0.5, 0.5, 0.4177], ["C", 0.6667, 0.8333, 0.4177], ["C", 0.5, 1.0, 0.4177], ["C", 0.6667, 0.3333, 0.4177], ["C", 0.8333, 0.6667, 0.4177], ["C", 0.8333, 0.1667, 0.4177], ["Si", 1.0, 0.5, 0.3766], ["Si", 0.1667, 0.8333, 0.3766], ["Si", 0.0, 0.0, 0.3766], ["Si", 0.1667, 0.3333, 0.3766], ["Si", 0.3333, 0.6667, 0.3766], ["Si", 0.3333, 0.1667, 0.3766], ["Si", 0.5, 0.5, 0.3766], ["Si", 0.6667, 0.8333, 0.3766], ["Si", 0.5, 1.0, 0.3766], ["Si", 0.6667, 0.3333, 0.3766], ["Si", 0.8333, 0.6667, 0.3766], ["Si", 0.8333, 0.1667, 0.3766], ["C", 0.1667, 0.6667, 0.3629], ["C", 0.3333, 0.0, 0.3629], ["C", 0.1667, 0.1667, 0.3629], ["C", 0.3333, 0.5, 0.3629], ["C", 0.5, 0.8333, 0.3629], ["C", 0.5, 0.3333, 0.3629], ["C", 0.6667, 0.6667, 0.3629], ["C", 0.8333, 0.0, 0.3629], ["C", 0.6667, 0.1667, 0.3629], ["C", 0.8333, 0.5, 0.3629], ["C", 0.0, 0.8333, 0.3629], ["C", 0.0, 0.3333, 0.3629], ["H", 0.1667, 0.6667, 0.3396], ["H", 0.3333, 0.0, 0.3396], ["H", 0.1667, 0.1667, 0.3396], ["H", 0.3333, 0.5, 0.3396], ["H", 0.5, 0.8333, 0.3396], ["H", 0.5, 0.3333, 0.3396], ["H", 0.6667, 0.6667, 0.3396], ["H", 0.8333, 0.0, 0.3396], ["H", 0.6667, 0.1667, 0.3396], ["H", 0.8333, 0.5, 0.3396], ["H", 0.0, 0.8333, 0.3396], ["H", 0.0, 0.3333, 0.3396], ["Si", 0.0015, 0.502, 1.0], ["Si", 0.1669, 0.8314, 0.9997], ["Si", 0.0027, 0.0019, 0.9999], ["Si", 0.1684, 0.332, 0.0002], ["Si", 0.331, 0.6663, 0.9996], ["Si", 0.3318, 0.165, 0.0008], ["Si", 0.5021, 0.5012, 0.0009], ["Si", 0.6656, 0.8303, 0.0], ["Si", 0.5032, 0.0015, 0.9995], ["Si", 0.6672, 0.3315, 0.9998], ["Si", 0.832, 0.6671, 0.0], ["Si", 0.8329, 0.1646, 0.0006], ["C", 0.1665, 0.6663, 0.0144], ["C", 0.3346, 0.999, 0.0128], ["C", 0.1672, 0.1667, 0.0148], ["C", 0.3336, 0.5005, 0.013], ["C", 0.4995, 0.833, 0.0127], ["C", 0.5008, 0.3322, 0.013], ["C", 0.6672, 0.6668, 0.0149], ["C", 0.8335, 0.9986, 0.013], ["C", 0.668, 0.1669, 0.0142], ["C", 0.833, 0.4994, 0.0128], ["C", 0.0009, 0.8338, 0.0128], ["C", 0.0005, 0.333, 0.0126], ["Si", 0.1666, 0.6666, 0.0549], ["Si", 0.3335, 0.9994, 0.0544], ["Si", 0.1666, 0.1666, 0.0551], ["Si", 0.3332, 0.5002, 0.0545], ["Si", 0.4996, 0.8331, 0.0543], ["Si", 0.5004, 0.3331, 0.0545], ["Si", 0.6668, 0.6668, 0.0551], ["Si", 0.8333, 0.9995, 0.0545], ["Si", 0.6668, 0.1667, 0.0549], ["Si", 0.8331, 0.4997, 0.0544], ["Si", 0.0001, 0.8334, 0.0543], ["Si", 0.0001, 0.3333, 0.0544], ["C", 0.1667, 0.5, 0.0683], ["C", 0.3333, 0.8333, 0.0683], ["C", 0.1667, 1.0, 0.0683], ["C", 0.3333, 0.3333, 0.0683], ["C", 0.5, 0.6667, 0.0683], ["C", 0.5, 0.1667, 0.0683], ["C", 0.6667, 0.5, 0.0683], ["C", 0.8333, 0.8333, 0.0683], ["C", 0.6667, 1.0, 0.0683], ["C", 0.8333, 0.3333, 0.0683], ["C", 0.0, 0.6667, 0.0683], ["C", 0.0, 0.1667, 0.0683], ["Si", 0.1667, 0.5, 0.1094], ["Si", 0.3333, 0.8333, 0.1094], ["Si", 0.1667, 1.0, 0.1094], ["Si", 0.3333, 0.3333, 0.1094], ["Si", 0.5, 0.6667, 0.1094], ["Si", 0.5, 0.1667, 0.1094], ["Si", 0.6667, 0.5, 0.1094], ["Si", 0.8333, 0.8333, 0.1094], ["Si", 0.6667, 1.0, 0.1094], ["Si", 0.8333, 0.3333, 0.1094], ["Si", 0.0, 0.6667, 0.1094], ["Si", 0.0, 0.1667, 0.1094], ["C", 0.1667, 0.6667, 0.1231], ["C", 0.3333, 0.0, 0.1231], ["C", 0.1667, 0.1667, 0.1231], ["C", 0.3333, 0.5, 0.1231], ["C", 0.5, 0.8333, 0.1231], ["C", 0.5, 0.3333, 0.1231], ["C", 0.6667, 0.6667, 0.1231], ["C", 0.8333, 0.0, 0.1231], ["C", 0.6667, 0.1667, 0.1231], ["C", 0.8333, 0.5, 0.1231], ["C", 0.0, 0.8333, 0.1231], ["C", 0.0, 0.3333, 0.1231], ["Si", 0.1667, 0.6667, 0.1641], ["Si", 0.3333, 0.0, 0.1641], ["Si", 0.1667, 0.1667, 0.1641], ["Si", 0.3333, 0.5, 0.1641], ["Si", 0.5, 0.8333, 0.1641], ["Si", 0.5, 0.3333, 0.1641], ["Si", 0.6667, 0.6667, 0.1641], ["Si", 0.8333, 0.0, 0.1641], ["Si", 0.6667, 0.1667, 0.1641], ["Si", 0.8333, 0.5, 0.1641], ["Si", 0.0, 0.8333, 0.1641], ["Si", 0.0, 0.3333, 0.1641], ["C", 1.0, 0.5, 0.1777], ["C", 0.1667, 0.8333, 0.1777], ["C", 0.0, 0.0, 0.1777], ["C", 0.1667, 0.3333, 0.1777], ["C", 0.3333, 0.6667, 0.1777], ["C", 0.3333, 0.1667, 0.1777], ["C", 0.5, 0.5, 0.1777], ["C", 0.6667, 0.8333, 0.1777], ["C", 0.5, 1.0, 0.1777], ["C", 0.6667, 0.3333, 0.1777], ["C", 0.8333, 0.6667, 0.1777], ["C", 0.8333, 0.1667, 0.1777], ["Si", 1.0, 0.5, 0.2188], ["Si", 0.1667, 0.8333, 0.2188], ["Si", 0.0, 0.0, 0.2188], ["Si", 0.1667, 0.3333, 0.2188], ["Si", 0.3333, 0.6667, 0.2188], ["Si", 0.3333, 0.1667, 0.2188], ["Si", 0.5, 0.5, 0.2188], ["Si", 0.6667, 0.8333, 0.2188], ["Si", 0.5, 1.0, 0.2188], ["Si", 0.6667, 0.3333, 0.2188], ["Si", 0.8333, 0.6667, 0.2188], ["Si", 0.8333, 0.1667, 0.2188], ["C", 0.1667, 0.6667, 0.2325], ["C", 0.3333, 0.0, 0.2325], ["C", 0.1667, 0.1667, 0.2325], ["C", 0.3333, 0.5, 0.2325], ["C", 0.5, 0.8333, 0.2325], ["C", 0.5, 0.3333, 0.2325], ["C", 0.6667, 0.6667, 0.2325], ["C", 0.8333, 0.0, 0.2325], ["C", 0.6667, 0.1667, 0.2325], ["C", 0.8333, 0.5, 0.2325], ["C", 0.0, 0.8333, 0.2325], ["C", 0.0, 0.3333, 0.2325], ["H", 0.1667, 0.6667, 0.2558], ["H", 0.3333, 0.0, 0.2558], ["H", 0.1667, 0.1667, 0.2558], ["H", 0.3333, 0.5, 0.2558], ["H", 0.5, 0.8333, 0.2558], ["H", 0.5, 0.3333, 0.2558], ["H", 0.6667, 0.6667, 0.2558], ["H", 0.8333, 0.0, 0.2558], ["H", 0.6667, 0.1667, 0.2558], ["H", 0.8333, 0.5, 0.2558], ["H", 0.0, 0.8333, 0.2558], ["H", 0.0, 0.3333, 0.2558], ["O", 0.0379, 0.7194, 0.6867], ["Ta", 0.1616, 0.663, 0.9401], ["O", 0.5668, 0.3411, 0.8687], ["O", 0.9832, 0.0297, 0.7447], ["O", 0.5746, 0.059, 0.906], ["Ta", 0.8505, 0.8531, 0.726], ["O", 0.0239, 0.2121, 0.6805], ["O", 0.1668, 0.8169, 0.9642], ["Ta", 0.3397, 0.5747, 0.8407], ["O", 0.3923, 0.4659, 0.8641], ["O", 0.5094, 0.6156, 0.9123], ["O", 0.7446, 0.7143, 0.8048], ["Ta", 0.1901, 0.1931, 0.6627], ["O", 0.3295, 0.6633, 0.6307], ["Sc", 0.921, 0.3062, 0.7176], ["O", 0.9047, 0.2181, 0.8586], ["O", 0.2416, 0.6045, 0.8051], ["Sc", 0.0256, 0.4844, 0.8182], ["Ta", 0.0133, 0.3386, 0.893], ["O", 0.0645, 0.3168, 0.7472], ["O", 0.2313, 0.6814, 0.7412], ["O", 0.4286, 0.4786, 0.7557], ["O", 0.4297, 0.7621, 0.8579], ["Ta", 0.9928, 0.3331, 0.6526], ["O", 0.966, 0.8457, 0.8595], ["O", 0.6776, 0.4904, 0.6866], ["Ta", 0.8015, 0.1298, 0.8251], ["O", 0.5941, 0.0804, 0.8462], ["O", 0.1681, 0.8479, 0.6316], ["O", 0.753, 0.3246, 0.7445], ["O", 0.7959, 0.3485, 0.8282], ["Ta", 0.6583, 0.3267, 0.6702], ["O", 0.4554, 0.5447, 0.8117], ["Ta", 0.6832, 0.1735, 0.9413], ["O", 0.317, 0.1611, 0.9653], ["O", 0.3031, 0.9627, 0.862], ["Ta", 0.1594, 0.8651, 0.8321], ["O", 0.4432, 0.9434, 0.7526], ["O", 0.1163, 0.4887, 0.6828], ["O", 0.1325, 0.5158, 0.9113], ["Ta", 0.6623, 0.6633, 0.9413], ["O", 0.1684, 0.0176, 0.6784], ["Sc", 0.4827, 0.803, 0.6558], ["O", 0.1341, 0.0103, 0.9128], ["Ta", 0.8661, 0.8755, 0.8252], ["O", 0.8148, 0.8182, 0.9151], ["O", 0.4773, 0.2, 0.7475], ["O", 0.3305, 0.3192, 0.6839], ["Ta", 0.8523, 0.5319, 0.753], ["O", 0.8199, 0.1588, 0.9642], ["O", 0.8409, 0.2905, 0.9125], ["O", 0.754, 0.943, 0.8439], ["O", 0.9608, 0.5627, 0.7848], ["O", 0.9753, 0.5197, 0.7254], ["O", 0.0143, 0.5174, 0.9643], ["Sc", 0.64, 0.6392, 0.6604], ["O", 0.6738, 0.5128, 0.9159], ["O", 0.4876, 0.9896, 0.632], ["Ta", 0.4345, 0.916, 0.8819], ["O", 0.8325, 0.6794, 0.6319], ["O", 0.3114, 0.6652, 0.9639], ["O", 0.5168, 0.5136, 0.9657], ["O", 0.0018, 0.4867, 0.6297], ["O", 0.3214, 0.1654, 0.6321], ["Ta", 0.6029, 0.2574, 0.8379], ["Ta", 0.1769, 0.1716, 0.9412], ["O", 0.1505, 0.322, 0.6308], ["O", 0.012, 0.0085, 0.6317], ["O", 0.844, 0.8312, 0.687], ["O", 0.6538, 0.8174, 0.6315], ["O", 0.021, 0.0228, 0.9644], ["O", 0.8798, 0.0267, 0.7986], ["O", 0.6742, 0.7657, 0.7448], ["Ta", 0.0481, 0.1828, 0.7728], ["O", 0.6609, 0.3309, 0.6301], ["Sc", 0.9976, 0.8369, 0.6556], ["O", 0.1719, 0.3183, 0.9645], ["Sc", 0.3387, 0.0007, 0.6593], ["O", 0.5344, 0.7038, 0.6833], ["O", 0.237, 0.2247, 0.7798], ["Ta", 0.5705, 0.6352, 0.7771], ["O", 0.5069, 0.1589, 0.684], ["O", 0.1421, 0.4629, 0.8541], ["O", 0.6776, 0.1197, 0.7909], ["O", 0.329, 0.8246, 0.6833], ["Ta", 0.4948, 0.4422, 0.8967], ["Ta", 0.4449, 0.315, 0.7709], ["O", 0.6695, 0.3146, 0.9632], ["O", 0.502, 0.7694, 0.7826], ["Ta", 0.3307, 0.77, 0.7742], ["O", 0.9814, 0.2785, 0.8031], ["O", 0.0605, 0.9423, 0.8102], ["O", 0.0641, 0.6748, 0.8392], ["O", 0.0248, 0.6984, 0.9137], ["O", 0.0706, 0.2226, 0.9097], ["O", 0.5274, 0.0218, 0.9638], ["O", 0.6524, 0.4858, 0.7707], ["O", 0.9046, 0.7256, 0.7413], ["O", 0.7511, 0.0932, 0.7303], ["O", 0.2754, 0.8747, 0.801], ["Ta", 0.1622, 0.6655, 0.6995], ["Ta", 0.6223, 0.1189, 0.7523], ["O", 0.8179, 0.6673, 0.9648], ["O", 0.3168, 0.807, 0.9104], ["O", 0.5086, 0.4996, 0.6312], ["O", 0.6615, 0.8149, 0.9646], ["O", 0.3521, 0.2917, 0.9166], ["Ta", 0.9833, 0.8364, 0.9017], ["O", 0.8455, 0.1834, 0.63], ["O", 0.8271, 0.3126, 0.6794], ["O", 0.4825, 0.2555, 0.8079]]}, "definitions": "The barrier for holes is the channel's valence edge less the insulator's, and that for electrons is the insulator's conduction edge less the channel's. By our own rule, the glass's valence edge passes over one filled level for every 20 anions, which in oxides usually puts it 0.2 to 0.7 eV under the highest, and with nitrogen can put it further. Its conduction edge passes over up to as many empty levels that are spread over fewer than ten atoms.", "run_times": ["r²SCAN and HSE06 on the channel's crystal (8 atoms): 8 s on 16 vCPUs (Intel Xeon).", "melt, quench and vibrations of the glass with PET-MAD, 6 runs (99 atoms): 1,970 to 3,091 s each on 4 vCPUs (AMD EPYC).", "r²SCAN relaxation of the glass in the DFT code, 6 runs (99 atoms): 125 to 1,124 s each on 16 vCPUs (AMD EPYC, Intel Xeon).", "levels of the glass in the DFT code, once with HSE06 and twice with dielectric-dependent PBE0, 6 runs (99 atoms): 198 to 1,037 s each on 16 vCPUs (AMD EPYC, Intel Xeon).", "melt and quench of the insulator on the channel with PET-MAD, 10 runs (279 atoms): 1,355 to 2,240 s each on 16 vCPUs (AMD EPYC).", "r²SCAN relaxation of the stack in the DFT code, 10 runs (375 atoms): 198 to 651 s each on 16 vCPUs (AMD EPYC, Intel Xeon)."]}